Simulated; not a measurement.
{"reaction": "Hf(OMe)4(PH3) → Hf(OMe)4 + PH3", "what": "Loss of PH3 from tetramethoxo(phosphine)hafnium as a neutral molecule, in the gas", "ligands": {"OMe": "methoxo", "PH3": "phosphine"}, "about": "Each species is calculated as one uncharged molecule in vacuum, in its lowest form found, whatever its form in a real solid, liquid or vapour. Molecules are chosen to fill series, and some have never been made.", "series": ["Loss of PH3 from M(OMe)4(PH3) as a neutral molecule, in the gas", "Loss of L from Hf(OMe)4L as a neutral molecule, in the gas", "Loss of PH3 from Hf(PH3)Z4 as a neutral molecule, in the gas"], "method": {"program": "The DFT code, in Gaussian basis sets, with all electrons and scalar relativity (X2C).", "structures": "Shapes, conformers and spins were searched with the learned potential OrbMol-v2. The lowest few of each spin were then relaxed in PBE0-D3(BJ), which also gave the harmonic vibrations. That used x2c-TZVPPall on C and H, and the energies' basis on other atoms.", "energies": "Single points on those structures, each with a search for lower electronic states, in x2c-TZVPPall (quadruple zeta from K on) with added diffuse functions, and with no counterpoise correction. Open shells are unrestricted, and so is a singlet where that lowers it. Each species has the spin that is lowest in ωB97M-V, which is the main method. ωB97M(2) is a double hybrid.", "CCSD(T)": "On restricted Hartree–Fock orbitals, in x2c-TZVPPall, plus MP2's change on going to x2c-QZVPPall with added diffuse functions. Hf to Hg instead have cc-pwCVTZ-PP and cc-pwCVQZ-PP, with core potentials. The valence is correlated, with any shells just under it, and the rest is frozen. It isn't extrapolated to a complete basis.", "thermal_terms": "An ideal gas at 1 bar, of rigid rotors with PBE0-D3(BJ)'s unscaled harmonic vibrations. The entropy of modes under about 100 cm⁻¹ is damped by Grimme's formula. Only one conformer counts, so entropies and free energies of floppy molecules are rough. All the methods share these terms, and the spin–orbit shift.", "charges_and_bond_orders": "Intrinsic charges and spin populations come from the DFT code's own form of intrinsic atomic orbitals, and bond orders are Wiberg–Mayer indices in similar orbitals.", "spin_orbit_coupling": "Its shift is that of self-consistent two-component PBE0, in a triple-zeta basis with spin–orbit core potentials on heavy atoms. A light degenerate radical has its first-order lowering instead, and a free F, Cl or Br atom has its hydride's shift plus that lowering (an atom's from the DFT code's built-in PBE atom)."}, "check_against_measurements": "This reaction counts as unchecked, as the check had too few cases like it. On 25 measured binding enthalpies of neutral ligands (mostly CO on transition metals, and amines and ethers on group 13), ωB97M-V is off by a mean of 13 kJ/mol (12%), and misses the marks that were set beforehand.", "check_of_the_search": "Of 139 random reactions that were searched again, with 2.5 times the effort and other random starts, 0 of 263 species and 2 of 32 saddles came out over 4 kJ/mol lower. The largest fall in a barrier was 41 kJ/mol (13%). The reaction enthalpies moved by a mean of 0.1 kJ/mol (0.04%). That leaves out 1 whose repeat hadn't ended.", "products_less_reactants": {"enthalpy_at_298_K_kJ_per_mol": {"ωB97M-V": 11.8, "PBE0-D3(BJ)": 13.6, "r²SCAN-D4": 13.4, "ωB97M(2)": 12.2, "CCSD(T)": 10.0}, "agreement": "The 5 values agree on its sign. They span 4 kJ/mol, or 31% of ωB97M-V's.", "its_parts_kJ_per_mol": {"ωB97M-V electronic energy": 16.6, "spin–orbit shift": 0.0, "PBE0-D3(BJ) zero-point energy": -4.3, "heating to 298 K": -0.6}, "PBE0-D3(BJ)_entropy_at_298_K_J_per_mol_K": 113, "ωB97M-V_Gibbs_energy_at_1_bar_kJ_per_mol": {"298 K": -22, "500 K": -47, "700 K": -70}, "D3(BJ)_dispersion's_part_of_PBE0's_value_kJ_per_mol": 14.4}, "the_broken_bond_in_PBE0-D3(BJ)": {"ligand": "PH3", "distances_Å": {"Hf–P": 3.092}, "bond_order": 0.2, "relaxed_force_constant_N_per_m": 10, "ligand's_intrinsic_charge_e": 0.1, "ligand's_Bader_charge_e": 0.05, "electronic_energy_to_part_the_unrelaxed_fragments_kJ_per_mol": 34, "their_relaxation_afterwards_kJ_per_mol": {"the rest": -14, "the ligand": -1}}, "ceilings_on_the_rate": {"method": "A rough ceiling, as no path was searched: the equilibrium constant, times the rate at which the two products would rejoin if every collision of hard spheres 5 Å across did so, and at most kT/h. A barrier to rejoining, a change of spin or the need to line up makes the real rate lower, perhaps by powers of ten. It's the forward rate alone, in the high-pressure limit, so a small molecule at a reactor's pressure can be far slower, and a surface far faster. The rates aren't checked against measurements, and an error of 10 kJ/mol changes one 8-fold at 300 °C. The methods share their entropies, whose error can be tenfold too, and isn't in the spread.", "200 °C": "In every method it's at the cap that kT/h sets, 10^13.0 per s, so the energies don't limit it.", "300 °C": "In every method it's at the cap that kT/h sets, 10^13.1 per s, so the energies don't limit it.", "400 °C": "In every method it's at the cap that kT/h sets, 10^13.1 per s, so the energies don't limit it."}, "species": [{"species": "Hf(OMe)4(PH3)", "name": "tetramethoxo(phosphine)hafnium", "formula": "C4H15HfO4P", "spin": "singlet", "starts_relaxed": {"by the learned potential": 48, "by DFT, until clearly higher": 4}, "in_PBE0-D3(BJ)": {"bonds_to_the_centre": [{"ligand": "OMe", "count": 1, "distances_Å": {"Hf–O": 1.914}, "bond_order": 0.98, "relaxed_force_constant_N_per_m": 384, "ligand's_intrinsic_charge_e": -0.37}, {"ligand": "OMe", "count": 2, "distances_Å": {"Hf–O": 1.928}, "bond_order": 0.93, "relaxed_force_constant_N_per_m": 335, "ligand's_intrinsic_charge_e": -0.41}, {"ligand": "OMe", "count": 1, "distances_Å": {"Hf–O": 1.947}, "bond_order": 0.88, "relaxed_force_constant_N_per_m": 247, "ligand's_intrinsic_charge_e": -0.43}, {"ligand": "PH3", "count": 1, "distances_Å": {"Hf–P": 3.092}, "bond_order": 0.2, "relaxed_force_constant_N_per_m": 10, "ligand's_intrinsic_charge_e": 0.1}], "angles_degrees": {"O–Hf–O": [103, 104, 114, 115], "O–Hf–P": [68, 80, 171]}, "centre's_charge_e": {"intrinsic": 1.52, "Bader": 2.68}, "dipole_moment_D": 1.61, "highest_filled_level_eV": -7.29, "orbital_gap_eV": 6.9, "zero_point_energy_kJ_per_mol": 500.3, "entropy_at_298_K_J_per_mol_K": 627, "strongest_harmonic_infrared_bands_[cm⁻¹,km/mol]": [[483, 262], [1203, 470], [1225, 1300], [2986, 282], [3061, 252]], "atoms_Å": "Hf 0.000 0.000 0.000; C -0.940 2.396 -2.033; O -0.633 1.283 -1.272; H -1.427 3.167 -1.424; H -0.037 2.831 -2.474; H -1.621 2.131 -2.849; C 3.271 -0.234 -0.115; O 1.916 0.008 -0.220; H 3.817 0.687 0.117; H 3.672 -0.636 -1.053; H 3.487 -0.960 0.680; C -1.674 -2.361 -1.443; O -0.853 -1.653 -0.577; H -1.117 -3.166 -1.934; H -2.090 -1.713 -2.223; H -2.511 -2.814 -0.899; C -0.928 0.806 3.040; O -0.635 0.656 1.699; H -2.009 0.755 3.214; H -0.573 1.774 3.412; H -0.453 0.022 3.644; P 0.766 -2.389 1.808; H 1.262 -3.458 1.028; H 1.558 -2.678 2.949; H -0.382 -3.075 2.266"}}, {"species": "Hf(OMe)4", "name": "tetramethoxohafnium", "formula": "C4H12HfO4", "spin": "singlet", "starts_relaxed": {"by the learned potential": 32, "by DFT, until clearly higher": 1}, "in_PBE0-D3(BJ)": {"bonds_to_the_centre": [{"ligand": "OMe", "count": 4, "distances_Å": {"Hf–O": 1.915}, "bond_order": 0.96, "relaxed_force_constant_N_per_m": 408, "ligand's_intrinsic_charge_e": -0.39}], "angles_degrees": {"O–Hf–O": [109, 110]}, "centre's_charge_e": {"intrinsic": 1.58, "Bader": 2.69}, "dipole_moment_D": 0.06, "highest_filled_level_eV": -7.51, "orbital_gap_eV": 7.24, "zero_point_energy_kJ_per_mol": 433.2, "entropy_at_298_K_J_per_mol_K": 530, "strongest_harmonic_infrared_bands_[cm⁻¹,km/mol]": [[210, 117], [489, 280], [1229, 2054], [3002, 508], [3067, 325]], "atoms_Å": "Hf 0.000 0.000 0.000; C -1.729 -0.359 2.786; O -1.004 -0.218 1.616; H -2.666 -0.895 2.602; H -1.158 -0.920 3.533; H -1.976 0.620 3.212; C -1.537 -1.519 -2.493; O -0.899 -0.893 -1.437; H -1.780 -0.801 -3.283; H -0.901 -2.298 -2.926; H -2.470 -1.989 -2.163; C 3.018 -1.276 0.395; O 1.749 -0.748 0.228; H 3.200 -2.086 -0.318; H 3.142 -1.680 1.406; H 3.783 -0.508 0.240; C 0.259 3.214 -0.699; O 0.148 1.866 -0.403; H 1.310 3.503 -0.807; H -0.257 3.451 -1.635; H -0.182 3.825 0.096"}}, {"species": "PH3", "name": "phosphine", "formula": "H3P", "smiles": "P", "spin": "singlet"}], "run_times": ["search over shapes, conformers and spins, with the learned potential OrbMol-v2, 3 runs (4 to 25 atoms): 8 to 393 s each on 4 vCPUs (AMD EPYC).", "PBE0-D3(BJ) relaxations and vibrations, in the DFT code (25 atoms): 626 s on 16 vCPUs (AMD EPYC).", "single points in four functionals, with PBE0's charges and bond orders, in the DFT code (25 atoms): 132 s on 16 vCPUs (AMD EPYC).", "PBE0-D3(BJ) relaxations and vibrations, in the DFT code (21 atoms): 184 s on 8 vCPUs (AMD EPYC).", "single points in four functionals, with PBE0's charges and bond orders, in the DFT code (21 atoms): 114 s on 8 vCPUs (AMD EPYC).", "PBE0-D3(BJ) relaxations and vibrations, in the DFT code (4 atoms): 8 s on 4 vCPUs (AMD EPYC).", "single points in four functionals, with PBE0's charges and bond orders, in the DFT code (4 atoms): 8 s on 4 vCPUs (AMD EPYC).", "PBE0 single points without and with spin–orbit coupling, in the DFT code, 2 runs (21 to 25 atoms): 9 to 23 s each on 8 vCPUs (AMD EPYC).", "CCSD(T) in a triple-zeta basis, and MP2 in a quadruple-zeta one, in the DFT code (25 atoms): 41 s on one H200.", "CCSD(T) in a triple-zeta basis, and MP2 in a quadruple-zeta one, in the DFT code (21 atoms): 528 s on 32 vCPUs (AMD EPYC).", "PBE0 single points without and with spin–orbit coupling, in the DFT code (4 atoms): 3 s on 4 vCPUs (AMD EPYC).", "CCSD(T) in a triple-zeta basis, and MP2 in a quadruple-zeta one, in the DFT code (4 atoms): 4 s on 4 vCPUs (AMD EPYC).", "PBE0-D3(BJ) single points of the two unrelaxed fragments, in the DFT code (21 atoms): 31 s on 8 vCPUs (AMD EPYC)."]}